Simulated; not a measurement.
{"formula": "SrCa2Zn2In2", "space_group": "R-3m", "property": "electric field gradients and quadrupole couplings", "method": {"name": "r²SCAN", "program": "dft", "known_error": "In our tests on 74 crystals, 83 quadrupole couplings of various elements lay typically 10% from the measured ones, and within 25% four times in five, though small ones can be far off."}, "notes": ["The gradients are for atoms at rest. Vzz is the tensor's principal value of largest size. A coupling is the size of eQVzz/h, for the isotope's tabulated quadrupole moment Q (Stone, IAEA, INDC(NDS)-0833, 2021).", "Spin–orbit coupling is left out, which can move the gradients at and beside In. In our tests it moved some heavy elements' by next to nothing, and Bi's in Bi₂Se₃ by over half."], "caution": "Some of these results are doubtful; see the notes after them.", "structure": {"cell": {"a": 4.789, "c": 29.94}, "sites": [["Sr", "3a", 0, 0, 0], ["Ca", "6c", 0, 0, 0.1276], ["Zn", "6c", 0, 0, 0.4084], ["In", "6c", 0, 0, 0.2552]], "relaxed_in": "r²SCAN", "starting_structure": "a calculated one from the Alexandria database"}, "values": {"sites": {"Sr": {"Vzz_1e21_V_per_m2": -1.37, "asymmetry": 0.0, "isotope": "87Sr", "quadrupole_coupling_size_MHz": 10.1, "highest_NQR_line_MHz": 1.68}, "Ca": {"Vzz_1e21_V_per_m2": 1.13, "asymmetry": 0.0, "isotope": "43Ca", "quadrupole_coupling_size_MHz": 1.12, "highest_NQR_line_MHz": 0.239}, "Zn": {"Vzz_1e21_V_per_m2": 8.56, "asymmetry": 0.0, "isotope": "67Zn", "quadrupole_coupling_size_MHz": 25.2, "highest_NQR_line_MHz": 7.57}, "In": {"Vzz_1e21_V_per_m2": 3.69, "asymmetry": 0.0, "Vzz_axis": "along c", "isotope": "115In", "quadrupole_coupling_size_MHz": 68.8, "highest_NQR_line_MHz": 11.5}}}, "ground_state": {"method": "r²SCAN", "program": "dft", "energy_above_hull_meV_per_atom": 52, "magnetic_order": "none"}, "notes_on_the_results": {"notes": ["By Löwdin's projections, In's p orbital along the axis of Vzz holds 1.13 electrons, and the two across it 1.07 each on average. These counts move charge from anions to cations, so they compare only between sites with like neighbours, and to about 0.03 electron. In our tests an imbalance of under 0.2 electron followed the gradient poorly.", "At Sr, Ca and Zn, a coarser mesh of k-points may change the gradient by up to a quarter, or by 0.04 × 10²¹ V/m² where it is small."]}, "run_times": {"this_property": ["r²SCAN single point with electric field gradients, 2 runs (7 atoms): 11 s (1,323 k-points) and 26 s (2,646 k-points) on 16 vCPUs (AMD EPYC).", "r²SCAN single point (7 atoms, 512 k-points): 19 s on 4 vCPUs (AMD EPYC).", "Together these used 11 vCPU-minutes."]}}